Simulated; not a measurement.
{"series": "a molecule that passivates one dangling bond and frees an H atom (at H150, a dangling bond on Si, backed by two N and one O) in a stack of Si₄O₅N₂ on Si(001), by the molecule", "what_changes": "the molecule", "about": "These values are gathered from the members' own records, and the series may have further members that aren't given here. A pair of members is compared in the methods that have both. The methods disagree on it if two put it in opposite orders, each by more than any stated margin, and it's otherwise too close to tell if one is within that margin. Signs are counted likewise. A percentage is null where the mean size is within the margin. Agreement between methods doesn't show that they're right.", "quantities": [{"quantity": "the barrier from the start, in eV", "methods_and_checks": ["Plane-wave PAW DFT, with waves that fade out about a cutoff of 510 eV and end at 561, the one k-point (¼, ¼, ¼) and 0.01 eV of Gaussian smearing. A learned potential proposed each route, and r²SCAN and HSE06 each relaxed its ends and its elastic band, unless a member's note says otherwise. The other hybrids are single points on HSE06's path, and the other functionals on r²SCAN's. Each member has its own lowest route, so the partner atoms can differ, as well as what the series changes. A route has a start and an end. Each is this route's own local minimum, with the reactants or the products side by side, and their lowest form can lie well under it. A site alone was relaxed once from the clean stack's structure, with no search for lower forms. Against 10 measured activation energies of H₂'s reaction with dangling bonds and of the H's loss, with zero-point terms, HSE06 was 0.35 eV off on average (16% of their size). That missed our marks, but beat predicting no change between like cases. The others' mean misses were: HISS 0.36 eV (17%), r²SCAN 0.39 eV (18%). At the Si and Ge of a channel, its barriers counted from H₂ in the gas were on average 0.33 eV too low (21%), and its energies to free an H atom 0.48 eV too high (18%). Some of the measured barriers count from H₂ dissolved in the oxide, which could move that first error by 0.1 eV (6%) either way. Those are all in Si, SiGe, SiC or SiO₂, and no other material's, passivant's or step's energy was checked."], "members": [{"member": "HCl", "note": "In HSE06 and r²SCAN the program warned that an end may lie above its minimum, which would make the barrier from it too low.", "HSE06": 0.9, "HISS": 0.97, "LC-ωPBE": 1.05, "r²SCAN": 0.85, "r²SCAN+rVV10": 0.85, "RPBE": 0.91}, {"member": "HF", "note": "In HSE06 and r²SCAN the step between the relaxed ends differs from its name, as Si112–H119 also breaks and Si109–H119 also forms. In HSE06 and r²SCAN the H that is given off ends bonded to Si110, and not as a free atom. In HSE06 and r²SCAN an atom over 5 Å away moves by over 0.4 Å between the ends, so the energies may include a change in the stack itself.", "HSE06": 1.1, "HISS": 1.18, "LC-ωPBE": 1.05, "r²SCAN": 0.98, "r²SCAN+rVV10": 0.98, "RPBE": 1.07}, {"member": "H₂", "HSE06": 0.63, "HISS": 0.62, "LC-ωPBE": 0.64, "r²SCAN": 0.62, "r²SCAN+rVV10": 0.61, "RPBE": 0.77}, {"member": "H₂O", "note": "In HSE06 and r²SCAN the program warned that an end may lie above its minimum, which would make the barrier from it too low. In HSE06 the path passes a well of at least 0.67 eV, so it is more than one step, and only one of its tops was climbed. In HSE06 the path dips at least 0.25 eV under its start on that side of the top, so the barrier from that dip is higher. In r²SCAN the path passes a well of at least 0.36 eV, so it is more than one step, and only one of its tops was climbed. In r²SCAN the path dips at least 0.28 eV under its start on that side of the top, so the barrier from that dip is higher.", "HSE06": 0.64, "HISS": 0.73, "LC-ωPBE": 0.85, "r²SCAN": 0.55, "r²SCAN+rVV10": 0.53, "RPBE": 0.62}, {"member": "H₂S", "HSE06": 0.64, "HISS": 0.67, "LC-ωPBE": 0.67, "r²SCAN": 0.6, "r²SCAN+rVV10": 0.59, "RPBE": 0.74}], "agreement": {"margin": 0.05, "all methods": {"on_each_member's_sign": {"agree": 5, "disagree": 0}, "on_each_pair's_order": {"agree": 6, "disagree": 2, "too_close_to_tell": 2}}, "HISS against HSE06": {"on_each_member's_sign": {"agree": 5, "disagree": 0}, "on_each_pair's_order": {"agree": 7, "disagree": 0, "too_close_to_tell": 3}, "mean_difference": 0.052, "mean_absolute_difference_as_percent_of_the_mean_size": 7.2, "mean_absolute_difference_in_changes_between_members_as_percent_of_their_mean_size": 20.8}, "LC-ωPBE against HSE06": {"on_each_member's_sign": {"agree": 5, "disagree": 0}, "on_each_pair's_order": {"agree": 6, "disagree": 0, "too_close_to_tell": 4}, "mean_difference": 0.07, "mean_absolute_difference_as_percent_of_the_mean_size": 11.5, "mean_absolute_difference_in_changes_between_members_as_percent_of_their_mean_size": 55.0}, "r²SCAN against HSE06": {"on_each_member's_sign": {"agree": 5, "disagree": 0}, "on_each_pair's_order": {"agree": 7, "disagree": 0, "too_close_to_tell": 3}, "mean_difference": -0.062, "mean_absolute_difference_as_percent_of_the_mean_size": 7.9, "mean_absolute_difference_in_changes_between_members_as_percent_of_their_mean_size": 22.5}, "r²SCAN+rVV10 against HSE06": {"on_each_member's_sign": {"agree": 5, "disagree": 0}, "on_each_pair's_order": {"agree": 7, "disagree": 0, "too_close_to_tell": 3}, "mean_difference": -0.07, "mean_absolute_difference_as_percent_of_the_mean_size": 9.0, "mean_absolute_difference_in_changes_between_members_as_percent_of_their_mean_size": 21.7}, "RPBE against HSE06": {"on_each_member's_sign": {"agree": 5, "disagree": 0}, "on_each_pair's_order": {"agree": 7, "disagree": 0, "too_close_to_tell": 3}, "mean_difference": 0.04, "mean_absolute_difference_as_percent_of_the_mean_size": 7.7, "mean_absolute_difference_in_changes_between_members_as_percent_of_their_mean_size": 38.3}}}, {"quantity": "the reverse barrier, in eV", "methods_and_checks": ["Plane-wave PAW DFT, with waves that fade out about a cutoff of 510 eV and end at 561, the one k-point (¼, ¼, ¼) and 0.01 eV of Gaussian smearing. A learned potential proposed each route, and r²SCAN and HSE06 each relaxed its ends and its elastic band, unless a member's note says otherwise. The other hybrids are single points on HSE06's path, and the other functionals on r²SCAN's. Each member has its own lowest route, so the partner atoms can differ, as well as what the series changes. A route has a start and an end. Each is this route's own local minimum, with the reactants or the products side by side, and their lowest form can lie well under it. A site alone was relaxed once from the clean stack's structure, with no search for lower forms. Against 10 measured activation energies of H₂'s reaction with dangling bonds and of the H's loss, with zero-point terms, HSE06 was 0.35 eV off on average (16% of their size). That missed our marks, but beat predicting no change between like cases. The others' mean misses were: HISS 0.36 eV (17%), r²SCAN 0.39 eV (18%). At the Si and Ge of a channel, its barriers counted from H₂ in the gas were on average 0.33 eV too low (21%), and its energies to free an H atom 0.48 eV too high (18%). Some of the measured barriers count from H₂ dissolved in the oxide, which could move that first error by 0.1 eV (6%) either way. Those are all in Si, SiGe, SiC or SiO₂, and no other material's, passivant's or step's energy was checked."], "members": [{"member": "HCl", "note": "In HSE06 and r²SCAN the program warned that an end may lie above its minimum, which would make the barrier from it too low.", "HSE06": 0.54, "HISS": 0.72, "LC-ωPBE": 0.86, "r²SCAN": 0.5, "r²SCAN+rVV10": 0.52, "RPBE": 0.25}, {"member": "H₂", "HSE06": 0.17, "HISS": 0.25, "LC-ωPBE": 0.28, "r²SCAN": 0.1, "r²SCAN+rVV10": 0.11, "RPBE": 0.06}, {"member": "H₂O", "note": "In HSE06 and r²SCAN the program warned that an end may lie above its minimum, which would make the barrier from it too low. In HSE06 the path passes a well of at least 0.67 eV, so it is more than one step, and only one of its tops was climbed. In HSE06 the path dips at least 0.25 eV under its start on that side of the top, so the barrier from that dip is higher. In r²SCAN the path passes a well of at least 0.36 eV, so it is more than one step, and only one of its tops was climbed. In r²SCAN the path dips at least 0.28 eV under its start on that side of the top, so the barrier from that dip is higher.", "HSE06": 0.7, "HISS": 0.88, "LC-ωPBE": 0.99, "r²SCAN": 0.59, "r²SCAN+rVV10": 0.56, "RPBE": 0.5}, {"member": "H₂S", "HSE06": 0.03, "HISS": 0.1, "LC-ωPBE": 0.13, "r²SCAN": 0.04, "r²SCAN+rVV10": 0.04, "RPBE": 0.0}, {"member": "NH₃", "note": "In HSE06 and r²SCAN the step between the relaxed ends differs from its name, as Si149–N237 is bonded at both ends. In HSE06 and r²SCAN the H that is given off ends bonded to Si111, and not as a free atom.", "HSE06": 1.22, "HISS": 1.52, "LC-ωPBE": 1.56, "r²SCAN": 1.18, "r²SCAN+rVV10": 1.15, "RPBE": 0.9}], "agreement": {"margin": 0.05, "all methods": {"on_each_member's_sign": {"agree": 4, "disagree": 0, "too_close_to_tell": 1}, "on_each_pair's_order": {"agree": 9, "disagree": 0, "too_close_to_tell": 1}}, "HISS against HSE06": {"on_each_member's_sign": {"agree": 4, "disagree": 0, "too_close_to_tell": 1}, "on_each_pair's_order": {"agree": 10, "disagree": 0}, "mean_difference": 0.162, "mean_absolute_difference_as_percent_of_the_mean_size": 30.5, "mean_absolute_difference_in_changes_between_members_as_percent_of_their_mean_size": 19.2}, "LC-ωPBE against HSE06": {"on_each_member's_sign": {"agree": 4, "disagree": 0, "too_close_to_tell": 1}, "on_each_pair's_order": {"agree": 10, "disagree": 0}, "mean_difference": 0.232, "mean_absolute_difference_as_percent_of_the_mean_size": 43.6, "mean_absolute_difference_in_changes_between_members_as_percent_of_their_mean_size": 23.7}, "r²SCAN against HSE06": {"on_each_member's_sign": {"agree": 4, "disagree": 0, "too_close_to_tell": 1}, "on_each_pair's_order": {"agree": 10, "disagree": 0}, "mean_difference": -0.05, "mean_absolute_difference_as_percent_of_the_mean_size": 10.2, "mean_absolute_difference_in_changes_between_members_as_percent_of_their_mean_size": 9.3}, "r²SCAN+rVV10 against HSE06": {"on_each_member's_sign": {"agree": 4, "disagree": 0, "too_close_to_tell": 1}, "on_each_pair's_order": {"agree": 9, "disagree": 0, "too_close_to_tell": 1}, "mean_difference": -0.056, "mean_absolute_difference_as_percent_of_the_mean_size": 11.3, "mean_absolute_difference_in_changes_between_members_as_percent_of_their_mean_size": 12.0}, "RPBE against HSE06": {"on_each_member's_sign": {"agree": 4, "disagree": 0, "too_close_to_tell": 1}, "on_each_pair's_order": {"agree": 10, "disagree": 0}, "mean_difference": -0.19, "mean_absolute_difference_as_percent_of_the_mean_size": 35.7, "mean_absolute_difference_in_changes_between_members_as_percent_of_their_mean_size": 26.1}}}, {"quantity": "the reaction energy, in eV", "methods_and_checks": ["Plane-wave PAW DFT, with waves that fade out about a cutoff of 510 eV and end at 561, the one k-point (¼, ¼, ¼) and 0.01 eV of Gaussian smearing. A learned potential proposed each route, and r²SCAN and HSE06 each relaxed its ends and its elastic band, unless a member's note says otherwise. The other hybrids are single points on HSE06's path, and the other functionals on r²SCAN's. Each member has its own lowest route, so the partner atoms can differ, as well as what the series changes. A route has a start and an end. Each is this route's own local minimum, with the reactants or the products side by side, and their lowest form can lie well under it. A site alone was relaxed once from the clean stack's structure, with no search for lower forms. Against 10 measured activation energies of H₂'s reaction with dangling bonds and of the H's loss, with zero-point terms, HSE06 was 0.35 eV off on average (16% of their size). That missed our marks, but beat predicting no change between like cases. The others' mean misses were: HISS 0.36 eV (17%), r²SCAN 0.39 eV (18%). At the Si and Ge of a channel, its barriers counted from H₂ in the gas were on average 0.33 eV too low (21%), and its energies to free an H atom 0.48 eV too high (18%). Some of the measured barriers count from H₂ dissolved in the oxide, which could move that first error by 0.1 eV (6%) either way. Those are all in Si, SiGe, SiC or SiO₂, and no other material's, passivant's or step's energy was checked."], "members": [{"member": "HCl", "note": "In HSE06 and r²SCAN the program warned that an end may lie above its minimum, which would make the barrier from it too low.", "HSE06": 0.37, "HISS": 0.25, "LC-ωPBE": 0.18, "r²SCAN": 0.35, "r²SCAN+rVV10": 0.33, "RPBE": 0.66}, {"member": "H₂", "HSE06": 0.46, "HISS": 0.37, "LC-ωPBE": 0.36, "r²SCAN": 0.52, "r²SCAN+rVV10": 0.51, "RPBE": 0.7}, {"member": "H₂O", "note": "In HSE06 and r²SCAN the program warned that an end may lie above its minimum, which would make the barrier from it too low. In HSE06 the path passes a well of at least 0.67 eV, so it is more than one step, and only one of its tops was climbed. In HSE06 the path dips at least 0.25 eV under its start on that side of the top, so the barrier from that dip is higher. In r²SCAN the path passes a well of at least 0.36 eV, so it is more than one step, and only one of its tops was climbed. In r²SCAN the path dips at least 0.28 eV under its start on that side of the top, so the barrier from that dip is higher.", "HSE06": -0.05, "HISS": -0.16, "LC-ωPBE": -0.14, "r²SCAN": -0.03, "r²SCAN+rVV10": -0.03, "RPBE": 0.12}, {"member": "H₂S", "HSE06": 0.61, "HISS": 0.58, "LC-ωPBE": 0.53, "r²SCAN": 0.57, "r²SCAN+rVV10": 0.55, "RPBE": 0.74}], "agreement": {"margin": 0.05, "all methods": {"on_each_member's_sign": {"agree": 3, "disagree": 1}, "on_each_pair's_order": {"agree": 4, "disagree": 0, "too_close_to_tell": 2}}, "HISS against HSE06": {"on_each_member's_sign": {"agree": 3, "disagree": 0, "too_close_to_tell": 1}, "on_each_pair's_order": {"agree": 6, "disagree": 0}, "mean_difference": -0.0875, "mean_absolute_difference_as_percent_of_the_mean_size": 23.5, "mean_absolute_difference_in_changes_between_members_as_percent_of_their_mean_size": 14.0}, "LC-ωPBE against HSE06": {"on_each_member's_sign": {"agree": 3, "disagree": 0, "too_close_to_tell": 1}, "on_each_pair's_order": {"agree": 6, "disagree": 0}, "mean_difference": -0.115, "mean_absolute_difference_as_percent_of_the_mean_size": 30.9, "mean_absolute_difference_in_changes_between_members_as_percent_of_their_mean_size": 16.4}, "r²SCAN against HSE06": {"on_each_member's_sign": {"agree": 3, "disagree": 0, "too_close_to_tell": 1}, "on_each_pair's_order": {"agree": 5, "disagree": 0, "too_close_to_tell": 1}, "mean_difference": 0.005, "mean_absolute_difference_as_percent_of_the_mean_size": 9.4, "mean_absolute_difference_in_changes_between_members_as_percent_of_their_mean_size": 16.4}, "r²SCAN+rVV10 against HSE06": {"on_each_member's_sign": {"agree": 3, "disagree": 0, "too_close_to_tell": 1}, "on_each_pair's_order": {"agree": 5, "disagree": 0, "too_close_to_tell": 1}, "mean_difference": -0.0075, "mean_absolute_difference_as_percent_of_the_mean_size": 11.4, "mean_absolute_difference_in_changes_between_members_as_percent_of_their_mean_size": 18.8}, "RPBE against HSE06": {"on_each_member's_sign": {"agree": 3, "disagree": 0, "too_close_to_tell": 1}, "on_each_pair's_order": {"agree": 4, "disagree": 0, "too_close_to_tell": 2}, "mean_difference": 0.207, "mean_absolute_difference_as_percent_of_the_mean_size": 55.7, "mean_absolute_difference_in_changes_between_members_as_percent_of_their_mean_size": 26.6}}}, {"quantity": "the top's height over the separated reactants, with the site neutral, any molecule in the gas and any carrier at the band edge of Si, in eV", "methods_and_checks": ["Plane-wave PAW DFT, with waves that fade out about a cutoff of 510 eV and end at 561, the one k-point (¼, ¼, ¼) and 0.01 eV of Gaussian smearing. A learned potential proposed each route, and r²SCAN and HSE06 each relaxed its ends and its elastic band, unless a member's note says otherwise. The other hybrids are single points on HSE06's path, and the other functionals on r²SCAN's. Each member has its own lowest route, so the partner atoms can differ, as well as what the series changes. A route has a start and an end. Each is this route's own local minimum, with the reactants or the products side by side, and their lowest form can lie well under it. A site alone was relaxed once from the clean stack's structure, with no search for lower forms. Against 10 measured activation energies of H₂'s reaction with dangling bonds and of the H's loss, with zero-point terms, HSE06 was 0.35 eV off on average (16% of their size). That missed our marks, but beat predicting no change between like cases. The others' mean misses were: HISS 0.36 eV (17%), r²SCAN 0.39 eV (18%). At the Si and Ge of a channel, its barriers counted from H₂ in the gas were on average 0.33 eV too low (21%), and its energies to free an H atom 0.48 eV too high (18%). Some of the measured barriers count from H₂ dissolved in the oxide, which could move that first error by 0.1 eV (6%) either way. Those are all in Si, SiGe, SiC or SiO₂, and no other material's, passivant's or step's energy was checked."], "members": [{"member": "HCl", "note": "In HSE06 and r²SCAN the program warned that an end may lie above its minimum, which would make the barrier from it too low.", "HSE06": 0.83, "HISS": 0.88, "LC-ωPBE": 1.02, "r²SCAN": 0.58, "r²SCAN+rVV10": 0.3, "RPBE": 1.12}, {"member": "HF", "note": "In HSE06 and r²SCAN the step between the relaxed ends differs from its name, as Si112–H119 also breaks and Si109–H119 also forms. In HSE06 and r²SCAN the H that is given off ends bonded to Si110, and not as a free atom. In HSE06 and r²SCAN an atom over 5 Å away moves by over 0.4 Å between the ends, so the energies may include a change in the stack itself.", "HSE06": 0.83, "HISS": 0.89, "LC-ωPBE": 0.81, "r²SCAN": 0.6, "r²SCAN+rVV10": 0.46, "RPBE": 0.96}, {"member": "H₂", "HSE06": 0.62, "HISS": 0.6, "LC-ωPBE": 0.65, "r²SCAN": 0.57, "r²SCAN+rVV10": 0.48, "RPBE": 0.86}, {"member": "H₂O", "note": "In HSE06 and r²SCAN the program warned that an end may lie above its minimum, which would make the barrier from it too low. In HSE06 the path passes a well of at least 0.67 eV, so it is more than one step, and only one of its tops was climbed. In HSE06 the path dips at least 0.25 eV under its start on that side of the top, so the barrier from that dip is higher. In r²SCAN the path passes a well of at least 0.36 eV, so it is more than one step, and only one of its tops was climbed. In r²SCAN the path dips at least 0.28 eV under its start on that side of the top, so the barrier from that dip is higher.", "HSE06": 0.44, "HISS": 0.47, "LC-ωPBE": 0.61, "r²SCAN": 0.12, "r²SCAN+rVV10": -0.11, "RPBE": 0.76}, {"member": "H₂S", "HSE06": 0.72, "HISS": 0.71, "LC-ωPBE": 0.77, "r²SCAN": 0.45, "r²SCAN+rVV10": 0.11, "RPBE": 1.18}, {"member": "NH₃", "note": "In HSE06 and r²SCAN the step between the relaxed ends differs from its name, as Si149–N237 is bonded at both ends. In HSE06 and r²SCAN the H that is given off ends bonded to Si111, and not as a free atom.", "HSE06": 0.4, "HISS": 0.5, "LC-ωPBE": 0.59, "r²SCAN": 0.16, "r²SCAN+rVV10": -0.1, "RPBE": 0.75}], "agreement": {"margin": 0.05, "all methods": {"on_each_member's_sign": {"agree": 4, "disagree": 2}, "on_each_pair's_order": {"agree": 7, "disagree": 5, "too_close_to_tell": 3}}, "HISS against HSE06": {"on_each_member's_sign": {"agree": 6, "disagree": 0}, "on_each_pair's_order": {"agree": 13, "disagree": 0, "too_close_to_tell": 2}, "mean_difference": 0.035, "mean_absolute_difference_as_percent_of_the_mean_size": 7.0, "mean_absolute_difference_in_changes_between_members_as_percent_of_their_mean_size": 24.3}, "LC-ωPBE against HSE06": {"on_each_member's_sign": {"agree": 6, "disagree": 0}, "on_each_pair's_order": {"agree": 11, "disagree": 0, "too_close_to_tell": 4}, "mean_difference": 0.102, "mean_absolute_difference_as_percent_of_the_mean_size": 16.9, "mean_absolute_difference_in_changes_between_members_as_percent_of_their_mean_size": 48.2}, "r²SCAN against HSE06": {"on_each_member's_sign": {"agree": 6, "disagree": 0}, "on_each_pair's_order": {"agree": 10, "disagree": 1, "too_close_to_tell": 4}, "mean_difference": -0.227, "mean_absolute_difference_as_percent_of_the_mean_size": 35.4, "mean_absolute_difference_in_changes_between_members_as_percent_of_their_mean_size": 43.3}, "r²SCAN+rVV10 against HSE06": {"on_each_member's_sign": {"agree": 4, "disagree": 2}, "on_each_pair's_order": {"agree": 10, "disagree": 2, "too_close_to_tell": 3}, "mean_difference": -0.45, "mean_absolute_difference_as_percent_of_the_mean_size": 70.3, "mean_absolute_difference_in_changes_between_members_as_percent_of_their_mean_size": 85.4}, "RPBE against HSE06": {"on_each_member's_sign": {"agree": 6, "disagree": 0}, "on_each_pair's_order": {"agree": 11, "disagree": 2, "too_close_to_tell": 2}, "mean_difference": 0.298, "mean_absolute_difference_as_percent_of_the_mean_size": 46.6, "mean_absolute_difference_in_changes_between_members_as_percent_of_their_mean_size": 58.8}}}, {"quantity": "the reaction energy between the separated reactants and products, in eV", "methods_and_checks": ["Plane-wave PAW DFT, with waves that fade out about a cutoff of 510 eV and end at 561, the one k-point (¼, ¼, ¼) and 0.01 eV of Gaussian smearing. A learned potential proposed each route, and r²SCAN and HSE06 each relaxed its ends and its elastic band, unless a member's note says otherwise. The other hybrids are single points on HSE06's path, and the other functionals on r²SCAN's. Each member has its own lowest route, so the partner atoms can differ, as well as what the series changes. A route has a start and an end. Each is this route's own local minimum, with the reactants or the products side by side, and their lowest form can lie well under it. A site alone was relaxed once from the clean stack's structure, with no search for lower forms. Against 10 measured activation energies of H₂'s reaction with dangling bonds and of the H's loss, with zero-point terms, HSE06 was 0.35 eV off on average (16% of their size). That missed our marks, but beat predicting no change between like cases. The others' mean misses were: HISS 0.36 eV (17%), r²SCAN 0.39 eV (18%). At the Si and Ge of a channel, its barriers counted from H₂ in the gas were on average 0.33 eV too low (21%), and its energies to free an H atom 0.48 eV too high (18%). Some of the measured barriers count from H₂ dissolved in the oxide, which could move that first error by 0.1 eV (6%) either way. Those are all in Si, SiGe, SiC or SiO₂, and no other material's, passivant's or step's energy was checked."], "members": [{"member": "HCl", "note": "In HSE06 and r²SCAN the program warned that an end may lie above its minimum, which would make the barrier from it too low.", "HSE06": 0.2, "HISS": 0.08, "LC-ωPBE": 0.08, "r²SCAN": 0.14, "r²SCAN+rVV10": -0.08, "RPBE": 0.64}, {"member": "HF", "note": "In HSE06 and r²SCAN the step between the relaxed ends differs from its name, as Si112–H119 also breaks and Si109–H119 also forms. In HSE06 and r²SCAN the H that is given off ends bonded to Si110, and not as a free atom. In HSE06 and r²SCAN an atom over 5 Å away moves by over 0.4 Å between the ends, so the energies may include a change in the stack itself.", "HSE06": -0.73, "HISS": -0.89, "LC-ωPBE": -0.87, "r²SCAN": -0.83, "r²SCAN+rVV10": -0.9, "RPBE": -0.32}, {"member": "H₂", "HSE06": 0.44, "HISS": 0.35, "LC-ωPBE": 0.36, "r²SCAN": 0.57, "r²SCAN+rVV10": 0.54, "RPBE": 0.71}], "agreement": {"margin": 0.05, "all methods": {"on_each_member's_sign": {"agree": 2, "disagree": 1}, "on_each_pair's_order": {"agree": 3, "disagree": 0}}, "HISS against HSE06": {"on_each_member's_sign": {"agree": 3, "disagree": 0}, "on_each_pair's_order": {"agree": 3, "disagree": 0}, "mean_difference": -0.123, "mean_absolute_difference_as_percent_of_the_mean_size": 27.0, "mean_absolute_difference_in_changes_between_members_as_percent_of_their_mean_size": 6.0}, "LC-ωPBE against HSE06": {"on_each_member's_sign": {"agree": 3, "disagree": 0}, "on_each_pair's_order": {"agree": 3, "disagree": 0}, "mean_difference": -0.113, "mean_absolute_difference_as_percent_of_the_mean_size": 24.8, "mean_absolute_difference_in_changes_between_members_as_percent_of_their_mean_size": 5.1}, "r²SCAN against HSE06": {"on_each_member's_sign": {"agree": 3, "disagree": 0}, "on_each_pair's_order": {"agree": 3, "disagree": 0}, "mean_difference": -0.01, "mean_absolute_difference_as_percent_of_the_mean_size": 21.2, "mean_absolute_difference_in_changes_between_members_as_percent_of_their_mean_size": 19.7}, "r²SCAN+rVV10 against HSE06": {"on_each_member's_sign": {"agree": 2, "disagree": 1}, "on_each_pair's_order": {"agree": 3, "disagree": 0}, "mean_difference": -0.117, "mean_absolute_difference_as_percent_of_the_mean_size": 40.1, "mean_absolute_difference_in_changes_between_members_as_percent_of_their_mean_size": 32.5}, "RPBE against HSE06": {"on_each_member's_sign": {"agree": 3, "disagree": 0}, "on_each_pair's_order": {"agree": 3, "disagree": 0}, "mean_difference": 0.373, "mean_absolute_difference_as_percent_of_the_mean_size": 81.8, "mean_absolute_difference_in_changes_between_members_as_percent_of_their_mean_size": 14.5}}}]}